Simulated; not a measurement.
{"formula": "KPuP2S7", "space_group": "P2_1/c", "property": "magnetic ground state among collinear orders", "method": {"name": "r²SCAN", "program": "dft", "known_error": "On compounds of Ce, Yb and the actinides in our tests, it told rightly whether a magnet has a net moment or is an antiferromagnet in 29 of 41, and gave moments to 30 of 43 that have no magnetic order."}, "notes": ["The moments are spins alone, and a site's is that within a sphere whose radius is about 0.4 of its atom's shortest bond.", "The values with spin–orbit coupling rest on a further run, with no atom moved and the spins started along c. All the others leave it out. A small change in an actinide's spin doesn't show that the coupling matters little.", "A partly filled 5f shell has several states in r²SCAN, and a calculation can end in one that is up to 0.1 eV per atom above the lowest, with another gap and another ranking of the magnetic orders.", "The moments on plutonium are the spins alone, without the orbital moment, which opposes the spin and is usually as large or larger. The real moments on plutonium, and their order, may be quite different, or they may vanish. With five 5f electrons plutonium's real moment is about 1 μB at most, and with six it is zero, so a larger spin here doesn't mean a larger real moment.", "r²SCAN puts the filled 5f levels of plutonium too high and the empty ones too low, so the real gap may be much wider than r²SCAN's.", "With spin–orbit coupling a gap in r²SCAN is usually too narrow, so it needn't be nearer the real one than the gap without."], "caution": "Some of these results are doubtful; see the notes after them.", "values": {"magnetic_order": "ferromagnetic", "kind_of_order_is_decided_in_this_method": false, "net_moment_μB_per_formula_unit": 5.0, "magnetisation_T": 0.21, "site_moments_μB": {"Pu": 4.8}, "with_spin_orbit": {"sizes_of_spin_moments_μB": {"Pu": 4.63}, "net_spin_moment_μB_per_formula_unit": 4.86}, "without_it_on_the_same_k_points": {"sizes_of_spin_moments_μB": {"Pu": 4.8}, "net_spin_moment_μB_per_formula_unit": 5.0}, "list_of_orders": [{"order": "parallel spins", "energy_meV_per_magnetic_atom": 0}, {"order": "spins opposed in none of the Pu–Pu pairs at 4.87 Å, none at 5.27 Å and all at 8.08 Å", "energy_meV_per_magnetic_atom": 0.0}, {"order": "spins opposed in none of the Pu–Pu pairs at 4.87 Å, half at 5.27 Å and none at 8.08 Å", "energy_meV_per_magnetic_atom": 1.2}, {"order": "spins opposed in none of the Pu–Pu pairs at 4.87 Å, half at 5.27 Å and all at 8.08 Å", "energy_meV_per_magnetic_atom": 1.3}, {"order": "spins opposed in all of the Pu–Pu pairs at 4.87 Å, none at 5.27 Å and all at 8.08 Å", "energy_meV_per_magnetic_atom": 2.5}]}, "structure": {"cell": {"a": 9.789, "b": 12.351, "c": 9.064, "beta": 90.4}, "sites": [["K", "4e", 0.1003, 0.1938, 0.1317], ["Pu", "4e", 0.3591, 0.6408, 0.6099], ["P", "4e", 0.2269, 0.6014, 0.9784], ["P", "4e", 0.3117, 0.0385, 0.804], ["S", "4e", 0.132, 0.7084, 0.1105], ["S", "4e", 0.1344, 0.5554, 0.7901], ["S", "4e", 0.1642, 0.5222, 0.4337], ["S", "4e", 0.2483, 0.0537, 0.5802], ["S", "4e", 0.3497, 0.1957, 0.8526], ["S", "4e", 0.4114, 0.6664, 0.929], ["S", "4e", 0.4796, 0.5571, 0.3227]], "relaxed_in": "r²SCAN", "starting_structure": "a measured one from the Crystallography Open Database"}, "ground_state": {"method": "r²SCAN", "program": "dft", "energy_above_hull_meV_per_atom": 0}, "notes_on_the_results": {"notes": ["By their coarse meshes of k-points, the list's energies can be several meV off.", "The magnetic order is undecided, since the lowest states are too close to rank with confidence. One of them has opposed spins and no net moment, and the values are for another.", "This is the lowest state found from 13 collinear starts. The list's distances and energies, per Pu, are from rougher runs with fewer k-points, on the structure relaxed from parallel spins. With the full k-points, and relaxed only where that promised a gain, the best other state lies within 0.1 meV per Pu of it. In the rougher runs, an opposed order at +2.2 meV per Pu has a gap in r²SCAN that is 0.06 eV wider than parallel spins'. The list leaves out further states, from +2.2 up.", "The ground state's band edges weren't searched for again with spin–orbit coupling, so its gap with that may be too wide."]}}